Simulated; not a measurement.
{"formula": "RaZnH4", "space_group": "Pnma", "property": "refractive index and optical absorption", "method": {"name": "r²SCAN by independent particles, moved to HSE06's gap, without excitons, local fields, phonons or spin–orbit coupling", "program": "dft", "known_error": "In our tests on 54 crystals with direct gaps over 1.2 eV, it missed the refractive index measured below the gap by 3% on average, while Abbe numbers were about a quarter too high, and absorption near the edge was often only half the measured."}, "notes": ["The remaining notes are on the crystal's structure and ground state.", "Nearly all the compounds of Ra from which the hull is built are copies of like elements' compounds, so a missing competing phase is likelier than usual.", "The gap in r²SCAN is typically 20 to 30% too narrow, by our tests."], "values": {"refractive_index_at_long_wavelengths": 1.95, "electronic_permittivity": 3.8, "refractive_index_at_589_nm": 2.01, "refractive_index_at_589_nm_by_polarisation": {"along a": 2.02, "along b": 2.01, "along c": 2.0}, "birefringence_at_long_wavelengths": 0.021, "birefringence_at_589_nm": 0.024, "abbe_number": 21, "onset_of_direct_absorption_at_1_per_μm_eV": 4.33, "onset_above_band_gap_eV": 0.1, "onset_of_direct_absorption_at_10_per_μm_eV": 4.68, "direct_absorption_at_589_nm_per_μm": 0, "efficiency_of_an_ideal_solar_cell_0.5_μm_thick_by_direct_absorption_percent": 0.0}, "structure": {"cell": {"a": 9.272, "b": 5.327, "c": 7.339}, "sites": [["Ra", "4c", 0.1872, 0.25, 0.1553], ["Zn", "4c", 0.0528, 0.25, 0.695], ["H", "4c", 0.1767, 0.25, 0.5375], ["H", "4c", 0.3828, 0.25, 0.8588], ["H", "8d", 0.0831, 0.0042, 0.8269]], "relaxed_in": "r²SCAN", "starting_structure": "a guess, made by putting other elements into another crystal's structure, with its cell estimated from like compounds, by learned potentials and a fit to DFT's volumes"}, "ground_state": {"method": "r²SCAN", "program": "dft", "energy_above_hull_meV_per_atom": 0, "magnetic_order": "none"}, "notes_on_the_results": {"notes": ["Every transition is moved up by 0.62 eV, which makes the least direct gap 4.26 eV, as in HSE06. The band gap in HSE06 is 4.22 eV, and without phonons nothing is absorbed between the two.", "The transition across r²SCAN's least direct gap, at Γ, is weak: its Kane energy 2|p|²/m is 0.05 eV, as a mean over polarisations (0.00 along a, 0.00 along b and 0.15 along c). The first transition at that point whose mean Kane energy is 1 eV or more lies 0.38 eV higher.", "Some polarisation reaches 1 per μm at 4.31 eV, and at 4.44 eV all of them do, a spread of 0.13 eV. By axis, it is first reached at 4.44 eV along a, 4.31 eV along b and 4.40 eV along c.", "Up to 11 eV, the mean ε₂, smoothed by 0.1 eV, has peaks of 5.0 at 6.1 eV and 5.0 at 7.3 eV.", "The onsets share the error of HSE06's gap. In our tests on crystals other than halides to which it gave 4 to 6 eV, HSE06 missed 14 measured band gaps by 0.4 eV on average, nearly always too narrow, and 28 edges of absorption by as much, either way."]}, "run_times": {"this_property": ["HSE06 single point with band energies (24 atoms, 18 k-points, bands at 8 k-points): 33 s on 16 vCPUs (Intel Xeon).", "r²SCAN single point with independent-particle optics, 2 runs (24 atoms, 54 k-points): 44 s (1 k-point for the optics, 63 empty bands) and 12 min (96 empty bands, k·p interpolation between the k-points) on 4 vCPUs (Intel Xeon).", "Together these used 60 vCPU-minutes."]}}